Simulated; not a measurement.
{"formula": "Zr2Zn3Ga3", "space_group": "Pmmm", "property": "optical response and colour of a metal", "method": {"name": "r²SCAN", "program": "dft", "known_error": "In our tests on 21 metals, its reflectance near 633 nm missed the measured one by 4 percentage points in the median, but by 19 to 28 in copper, TiN and AuAl₂, and in an earlier test by 38 in VN."}, "notes": ["The spectrum is that of independent particles, without local fields or spin–orbit coupling. The free electrons' damping isn't calculated, but taken as 0.1 eV. The transitions between bands are smeared by 0.1 eV, and their lifetimes, which would smooth peaks and dips, are left out.", "A reflectance is a flat surface's at normal incidence, and the colour is that of its mirror reflection in daylight. They and ε are means over polarisations. The film is free-standing and has that mean ε, and the sunlight is AM1.5G. The sphere is far smaller than the wavelength, and a value for a range is a mean over photon energy.", "The lowest plasmon is taken as the first energy at which ε₁ rises through zero with an ε₂ under 2, or under 5 if that zero is sharp. The strongest peak of energy loss can lie far higher. Over 8 eV ε₁ often grazes zero, so the plasmon can be many eV wide, and another zero could have counted. Its energy hasn't been tested against measurement."], "values": {"unscreened_plasma_energy_of_free_electrons_eV": 5.25, "least_unscreened_plasma_energy_over_polarisations_eV": 4.77, "polarisation_of_plasmon_and_onset": "along a", "lowest_plasmon_eV": 14.98, "interband_onset_eV": null, "reflectance_percent": {"450 nm": 56, "550 nm": 53, "633 nm": 48, "650 nm": 47}, "permittivity_at_633_nm": {"ε1": 14, "ε2": 19}, "interband_ε2": {"0.5 eV": 13, "0.75 eV": 12, "1 eV": 11, "1.25 eV": 11, "1.5 eV": 14, "2 eV": 19, "3 eV": 22, "5 eV": 12}, "colour_CIELAB": {"L*": 78, "a*": -3, "b*": -3, "C*": 4}, "sunlight_absorbed_by_an_opaque_piece_percent": 47, "daylight_through_a_10_nm_film_percent": 18, "width_of_hyperbolic_range_eV": 0.0, "absorption_of_a_small_sphere_in_water_um2_per_um3": {"400 to 700 nm": 9.4, "700 to 1350 nm": 6.9}, "mean_interband_ε2_from_800_to_2500_nm": 12}, "structure": {"cell": {"a": 3.995, "b": 4.035, "c": 8.153}, "sites": [["Zr", "2q", 0, 0, 0.2542], ["Zn", "1b", 0.5, 0, 0], ["Zn", "1e", 0, 0.5, 0], ["Zn", "1g", 0, 0.5, 0.5], ["Ga", "1d", 0.5, 0, 0.5], ["Ga", "2t", 0.5, 0.5, 0.2407]], "relaxed_in": "r²SCAN", "starting_structure": "a calculated one from the Materials Project"}, "ground_state": {"method": "r²SCAN", "program": "dft", "energy_above_hull_meV_per_atom": 0, "magnetic_order": "none"}, "notes_on_the_results": {"notes": ["The free electrons' plasma energy is 5.25 eV (5.5 along a, 5.5 along b and 4.8 along c). The plasmon is given for light polarised along a, where the crystal conducts best. That polarisation's ε₁ first rises through zero at 1.11 eV, but with an ε₂ of 13 that is too damped to count as a plasmon. The lowest zero that is sharp, or has little loss, is the plasmon at 14.98 eV.", "Up to 8 eV, the mean ε₂ of the transitions between bands has a local peak of 26 at 2.4 eV. For light polarised along a, the ε₂ of the transitions between bands is already over 1 at 0.3 eV, the lowest energy that is looked at, so no onset is given. A clear window, in which it stays under 1 just above the plasmon, is looked for only where the plasmon lies under 5 eV.", "At 633 nm, depending on the polarisation, it reflects 49% along a, 47% along b and 47% along c, a contrast of 3 points by the unrounded values.", "Between 0.5 and 5 eV, a small sphere of it in water absorbs with its most prominent peak at 1.09 eV, where its cross-section for each volume is 9.0 μm² per μm³ and ε is −1.6 + 11i for the polarisation that absorbs most. By 5 eV that cross-section has risen further, to 42. The sphere's plasmon needs ε₁ near −3.5 and a small ε₂.", "From 3.93 eV to 5.09 eV, ε₁ is negative for one polarisation and positive for another. But to count as hyperbolic it has to be larger in size than ε₂ in both, and no such range is 0.05 eV wide. Within that stretch it comes nearest at 4.76 eV, where ε is 0.83 + 12i along a, 0.38 + 12i along b and −1.9 + 12i along c."]}, "run_times": {"this_property": ["r²SCAN single point with independent-particle optics (8 atoms, 448 k-points, 224-point k-mesh for the optics, 102 bands, k·p interpolation between the k-points): 69 s on 4 vCPUs (AMD EPYC)."]}}